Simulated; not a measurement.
{"formula": "Ba2Y3Si2O8F5", "space_group": "Pba2", "property": "second-order optical susceptibility", "method": {"name": "r²SCAN perturbation theory to third order, for the electrons at low frequency with the ions held", "program": "The DFT code, with our own scripts for the figures over directions", "known_error": "In our tests on 17 crystals with gaps over 1.5 eV in r²SCAN, a main entry was typically 15% from the one measured with infrared light and at worst 3 times it, in NaNO₂, and small entries were far rougher."}, "notes": ["The response has local fields but no excitons, and keeps r²SCAN's own gap, which is about 5.6 eV on its k-mesh, though a mesh can miss the band edges.", "d is half of χ⁽²⁾, in Voigt's notation with x, y and z along a, b and c. Symmetry, and Kleinman's at low frequency, gives the entries that aren't listed, and all change sign in the inverted crystal.", "A powder's d is Kurtz and Perry's root mean square over orientations, which ignores phase matching. The largest d is a size, without its sign.", "Miller's ratio is the powder's d over the cube of the mean linear susceptibility.", "The remaining notes are on the crystal's structure and ground state.", "The gap in r²SCAN is typically 20 to 30% too narrow, by our tests."], "structure": {"cell": {"a": 8.874, "b": 12.647, "c": 5.095}, "sites": [["Ba", "4c", 0.1414, 0.2945, 0], ["Y", "2a", 0, 0, 0.0042], ["Y", "4c", 0.1781, 0.5609, 0.444], ["Si", "4c", 0.0766, 0.8429, 0.4386], ["O", "4c", 0.0825, 0.8581, 0.7536], ["O", "4c", 0.0885, 0.1264, 0.3176], ["O", "4c", 0.1222, 0.7259, 0.3339], ["O", "4c", 0.1873, 0.9259, 0.2804], ["F", "2b", 0, 0.5, 0.1551], ["F", "4c", 0.0622, 0.4102, 0.6093], ["F", "4c", 0.2273, 0.0779, 0.8436]], "relaxed_in": "r²SCAN", "starting_structure": "a measured one from the Crystallography Open Database"}, "values": {"powder_d_pm_per_V": 0.47, "largest_d_with_pump_and_harmonic_polarised_alike_pm_per_V": 0.88, "light_polarised_for_that_d": "along c", "d_pm_per_V": {"d33": 0.88, "d32": -0.55, "d31": 0.15}, "refractive_indices_for_light_polarised": {"along a": 1.694, "along b": 1.72, "along c": 1.682}, "miller_ratio_pm_per_V": 0.07}, "ground_state": {"method": "r²SCAN", "program": "dft", "energy_above_hull_meV_per_atom": 3, "magnetic_order": "none"}, "run_times": {"this_property": ["r²SCAN DFPT Raman tensors and χ⁽²⁾ with their ground state (40 atoms, 12 k-points, 24-point k-mesh for the density and further k-points of its own for the field's response): 2.0 min on 16 vCPUs (AMD EPYC)."]}}